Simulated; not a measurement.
{"formula": "C8H8OS2", "space_group": "P-1", "property": "band gap", "method": {"name": "HSE06, without phonons or spin–orbit coupling, but for the values that name the coupling", "program": "dft", "known_error": ""}, "notes": ["HSE06's band edges were sought on its k-mesh, at points where the ground state's bands lie at or near their edges, and where its own levels pointed to a narrower gap. So a place that symmetry doesn't fix is usually taken from those bands, and is only rough.", "Coordinates of k are in the reciprocal axes of the conventional cell."], "structure": {"cell": {"a": 6.689, "b": 8.034, "c": 8.1, "alpha": 82.22, "beta": 85.82, "gamma": 62.79}, "sites": [["C", "2i", 0.0884, 0.3084, 0.3682], ["C", "2i", 0.1311, 0.1998, 0.085], ["C", "2i", 0.1637, 0.3311, 0.188], ["C", "2i", 0.1925, 0.1055, 0.4415], ["C", "2i", 0.2171, 0.0458, 0.6125], ["C", "2i", 0.2524, 0.9986, 0.1617], ["C", "2i", 0.2729, 0.9631, 0.3383], ["C", "2i", 0.3426, 0.846, 0.0754], ["H", "2i", 0.0488, 0.7601, 0.9199], ["H", "2i", 0.0696, 0.4771, 0.1335], ["H", "2i", 0.0954, 0.6318, 0.6256], ["H", "2i", 0.1362, 0.3875, 0.4431], ["H", "2i", 0.1554, 0.1523, 0.7009], ["H", "2i", 0.1906, 0.2124, 0.9569], ["H", "2i", 0.3409, 0.299, 0.1864], ["H", "2i", 0.3383, 0.8534, 0.9405], ["O", "2i", 0.3069, 0.8734, 0.6677], ["S", "2i", 0.4049, 0.7287, 0.4229], ["S", "2i", 0.4693, 0.6272, 0.1849]], "relaxed_in": "r²SCAN+rVV10", "starting_structure": "a measured one from the Crystallography Open Database"}, "values": {"band_gap_eV": 2.74, "gap_type": "indirect", "valence_top_at": "zone-boundary point k = (0, 0.5, 0.5)", "conduction_bottom_at": "near k = (0.36, 0.08, 0.45)", "least_direct_gap_eV": 2.86, "least_direct_gap_at": "zone-boundary point k = (0, 0.5, 0.5)", "band_gap_with_spin_orbit_eV": 2.74}, "ground_state": {"method": "r²SCAN+rVV10", "program": "dft", "energy_above_hull_meV_per_atom": 167, "band_gap_eV": 2.14, "magnetic_order": "none"}, "notes_on_the_results": {"notes": ["Spin–orbit coupling doesn't change the gap in r²SCAN on this structure, and so is taken not to change HSE06's."]}, "run_times": {"this_property": ["HSE06 single point with band energies (38 atoms, 36 k-points, bands at 7 k-points): 47 s on 32 vCPUs (Intel Xeon).", "r²SCAN single point, 2 runs (38 atoms): 5 s (36 k-points) and 11 s (120 k-points) on 16 vCPUs (AMD EPYC).", "r²SCAN single point with band energies, 3 runs (38 atoms, 36 k-points): from 5 s (bands at 22 k-points) to 11 s (bands at 106 k-points) on 16 vCPUs (AMD EPYC), summing to 23 s.", "r²SCAN+SOC single point with band energies (38 atoms, 36 k-points, with a search for the band edges over many further k-points): 15 s on 16 vCPUs (AMD EPYC).", "Together these used 39 vCPU-minutes.", "Of these, the runs added for a study of the band edges with spin–orbit coupling (methods run: r²SCAN, r²SCAN+SOC) used 14 vCPU-minutes.", "A calculation may also rest on runs that weren't added for it."]}}